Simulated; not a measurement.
{"formula": "SrV3(BO3)4", "space_group": "P1", "property": "Bader charges", "method": {"name": "r²SCAN+U (U = 1 eV on V), with Bader's analysis of the density", "program": "our DFT code", "known_error": "In our tests on over 100 crystals, our DFT code's and VASP's mean charges of an element differed by 0.01 e in the median, and by about 0.3 e at most, in perchlorates, where our DFT code's match a calculation with all the electrons."}, "notes": ["Sites are numbered by element in the order of the structure's list, and are given only where an element's atoms differ by 0.05 e or more.", "A Bader charge is not an oxidation state: in a salt it's usually smaller, and in an alloy it also counts how the atoms share the space.", "Our own script averages the atoms' charges, and gives any maximum of the density on a bond between two like atoms of a non-metal or metalloid to those atoms.", "The remaining notes are on the crystal's structure and ground state.", "In our tests on oxides, the gap in r²SCAN with a U missed measured ones by 0.5 eV on average, and was about as often too wide as too narrow.", "r²SCAN+U can choose the wrong magnetic order, or give one to a crystal that really has none.", "With a U, an order of the d orbitals can distort a crystal far more than it really does."], "caution": "The crystal's structure or ground state is in some doubt; see the notes after the results.", "values": {"mean_charges_e": {"Sr": 1.67, "V": 2.12, "B": 2.42, "O": -1.48}, "charges_of_unlike_sites_e": {"V1": 2.1, "V2": 2.18, "V3": 2.09, "O1": -1.51, "O2": -1.49, "O3": -1.45, "O4": -1.48, "O5": -1.51, "O6": -1.47, "O7": -1.42, "O8": -1.49, "O9": -1.45, "O10": -1.49, "O11": -1.48, "O12": -1.48}, "mean_basin_volumes_Å3": {"Sr": 15.6, "V": 7.6, "B": 1.5, "O": 13.2}}, "structure": {"cell": {"a": 6.04, "b": 6.106, "c": 6.133, "alpha": 103.89, "beta": 104.14, "gamma": 103.39}, "sites": [["Sr", "1a", 0, 0, 0], ["V", "1a", 0.4442, 0.9957, 0.5535], ["V", "1a", 0.5565, 0.4377, 0.9946], ["V", "1a", 0.9946, 0.544, 0.443], ["B", "1a", 0.0586, 0.4969, 0.938], ["B", "1a", 0.5, 0.9352, 0.0574], ["B", "1a", 0.5017, 0.4968, 0.503], ["B", "1a", 0.9418, 0.0525, 0.4983], ["O", "1a", 0.0278, 0.6155, 0.7806], ["O", "1a", 0.0888, 0.9073, 0.494], ["O", "1a", 0.2336, 0.3874, 0.9733], ["O", "1a", 0.3524, 0.6342, 0.4968], ["O", "1a", 0.3898, 0.9741, 0.2243], ["O", "1a", 0.5, 0.0802, 0.9104], ["O", "1a", 0.5034, 0.3525, 0.6486], ["O", "1a", 0.6143, 0.7681, 0.0246], ["O", "1a", 0.649, 0.4967, 0.3612], ["O", "1a", 0.7759, 0.0187, 0.6116], ["O", "1a", 0.9058, 0.4814, 0.0757], ["O", "1a", 0.9709, 0.2189, 0.3859]], "relaxed_in": "r²SCAN+U (U = 1 eV on V)", "starting_structure": "a calculated one from the Alexandria database"}, "ground_state": {"method": "r²SCAN+U", "program": "our DFT code", "energy_above_hull_meV_per_atom": 43, "magnetic_order": "ferromagnetic"}, "notes_on_the_results": {"notes": ["The remaining notes are on the crystal's structure and ground state.", "The crystal's relaxation began in space group R32 with 20 atoms in the primitive cell, and didn't keep that symmetry."]}, "run_times": {"this_property": ["Our DFT code, r²SCAN+U single point with Bader charges (20 atoms, 8×8×8 k-mesh, spin-polarised): 3.8 min on 16 vCPUs (AMD EPYC)."]}}